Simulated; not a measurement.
{"formula": "Y3GaO6", "space_group": "Cmc2_1", "property": "surface energy and band edges", "of": {"face": "(0 1 0)", "termination": "2 O, with O at 0.26 Å and 3 Y at 0.97 Å beneath it as cut"}, "method": {"name": "r²SCAN on a slab, with HSE06 for the band edges that are marked so", "program": "dft", "known_error": "In our tests on ten faces, ionisation energies were on average 0.4 eV off in HSE06 and 0.8 in r²SCAN, and up to 1.1 and 1.7 too low (MgO), and seven faces' affinities 0.3 and 0.4 eV off on average, and up to 0.9 and 1.2; the surface energy is untested."}, "notes": ["The band edges are the crystal's own, and leave out the face's states in the gap.", "The cut breaks 25.1 Y–O (2.24 to 2.53 Å) bonds per nm², for the two new faces together.", "The slab is bare and stoichiometric. A learned potential (PET-OMat) chose its cut and starting positions, from which r²SCAN relaxed it, with its middle held. A reconstruction may have been missed.", "The remaining notes are on the crystal's structure and ground state.", "The gap in r²SCAN is typically 20 to 30% too narrow, by our tests."], "structure": {"cell": {"a": 8.845, "b": 11.095, "c": 5.403}, "sites": [["Y", "4a", 0, 0.1023, 0], ["Y", "8b", 0.1933, 0.3946, 0.0467], ["Ga", "4a", 0, 0.3068, 0.5786], ["O", "4a", 0, 0.2849, 0.2421], ["O", "4a", 0, 0.4601, 0.7219], ["O", "8b", 0.1575, 0.2361, 0.7565], ["O", "8b", 0.1604, 0.0167, 0.2742]], "relaxed_in": "r²SCAN", "starting_structure": "a calculated one from the Materials Project", "slab": {"atoms": 60, "thickness_A": 16.6, "surface_cell": {"a": 5.4, "b": 8.85, "gamma": 90.0}}}, "values": {"surface_energy_J_per_m2": 1.91, "ionisation_energy_eV": 7.21, "electron_affinity_eV": 2.79, "ionisation_energy_hse06_eV": 7.99, "electron_affinity_hse06_eV": 2.54, "gap_at_face_eV": 3.26, "filled_surface_states_above_valence_top_eV": 0.97, "empty_surface_states_below_conduction_bottom_eV": 0.19, "tensile_surface_stress_averaged_over_directions_N_per_m": -1.8, "outer_atoms_move_out_from_slab_middle_A": {"O": -0.13}}, "ground_state": {"method": "r²SCAN", "program": "dft", "energy_above_hull_meV_per_atom": 1, "magnetic_order": "none"}, "run_times": {"this_property": ["The learned potential PET-OMat, first guess at the structure, which DFT may not use (20 atoms): 11 s on 4 vCPUs (Intel Xeon).", "The learned potential PET-OMat, screening and relaxations of candidate slabs, 4 runs (at most 128 atoms): from 82 s (1 face) to 7.1 min (13 faces) on 16 vCPUs, summing to 12 min.", "r²SCAN relaxation in a fixed cell, 4 runs (cell with vacuum): from 64 s (40 atoms, 9 k-points, 5 steps) to 3.5 min (60 atoms, 9 k-points, 7 steps) on 16 vCPUs (AMD EPYC), summing to 8.8 min.", "r²SCAN single point, 7 runs: from 20 s (40 atoms, 12 k-points, cell with vacuum) to 10 min (120 atoms, 6 k-points, cell with vacuum) on 16 vCPUs (AMD EPYC), summing to 22 min.", "r²SCAN single point, 7 runs: from 12 s (20 atoms, 48 k-points) to 88 s (40 atoms, 12 k-points, cell with vacuum) on 4 vCPUs, summing to 4.0 min.", "r²SCAN single point, 2 runs (120 atoms, cell with vacuum): 9.6 min (40 k-points) and 9.9 min (42 k-points) on 32 vCPUs (AMD EPYC).", "r²SCAN single point with band energies, 2 runs (60 atoms, 12 k-points, bands at 22 k-points, cell with vacuum): 91 s to 3.7 min each on 16 vCPUs (AMD EPYC).", "r²SCAN single point with band energies (20 atoms, 36 k-points, bands at 1 k-point): 11 s on 4 vCPUs (AMD EPYC).", "HSE06 single point with band energies (20 atoms, 36 k-points, bands at 1 k-point): 66 s on 16 vCPUs (Intel Xeon).", "HSE06 single point, 2 runs (40 atoms, 6 k-points, cell with vacuum): 6.1 to 6.5 min each on 16 vCPUs (AMD EPYC).", "Together these used 27 vCPU-hours.", "These runs were for 4 cuts of its faces together."]}}